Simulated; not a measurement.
{"material": "amorphous Al₆₁B₃₉ oxide", "family": "silicate glasses and oxynitrides", "design": {"base": "Al", "second": "B", "second_percent": 39, "third": null, "third_percent": 0, "fourth": null, "fourth_percent": 0, "nitrogen": 0}, "nominal_atomic_percent": {"Al": 24.4, "B": 15.6, "O": 60.0}, "method": "One cell of this glass, which learned potentials quenched from the melt and DFT then relaxed. One cell's values scatter about the glass's. Springs kept the hot anions from pairing. So fast a quench leaves more disorder than a real glass has, and the composition may really crystallise or unmix. VASP then calculated the cells in r²SCAN+rVV10 at one k-point, without spin. A learned potential proposes how the ions follow a strain or a field, and directions in which it slides are pinned. That can leave one cell's modulus a fifth too high. The moduli are Voigt's averages, an upper bound. Neighbours are counted within 1.32 times the cation's usual distance to its three nearest anions, and their means are over the cations. The mean bond length averages each kind of bond's median. The formation energy is from the elements' crystals and molecules, with no correction. The electrons' responses are plain r²SCAN's. The spectrum is of independent electrons on a finer mesh, with the empty bands raised by HSE06's shift. Tauc's line is fitted where α is 30,000 to 200,000 per cm, and no gap is given where it ends well below the cells' lowest transitions. The index is at 633 nm, from ε∞ in a finite field, with that spectrum's dispersion.", "check_against_measurements": {"summary": "Against measurements on dense films and bulk glasses of oxides and oxynitrides, this method's mean error, and its root-mean-square error in a change, were: density 1% low and 5% (45 cases); Young's modulus 18% low and 21% (29 cases); index 1% high and 3% (34 cases); dielectric constant κ 3% low and 37% (76 cases); Tauc gap 13% low and 23% (31 cases, and 1 with no value). Over amorphous materials of all sorts, they were 1% high and 2% for 50 bond lengths, and 1% high and 13% for 53 coordination numbers. No formation energy or thermal conductivity was compared.", "properties": {"density": {"bar": "met", "least_change_taken_as_resolved": "12%"}, "Young's modulus": {"bar": "missed, with an error in a change of 21% (23% among films), against a bar of 11% and 64% for predicting no change", "least_change_taken_as_resolved": "26%"}, "refractive index": {"bar": "missed, with an error in a change of 4.1% among films, against a bar of 3.5% and 19% for predicting no change", "least_change_taken_as_resolved": "7%"}, "dielectric constant κ": {"bar": "missed, with an error in a change of 37% (45% among films), against a bar of 15% and 90% for predicting no change", "least_change_taken_as_resolved": "45%"}, "Tauc gap": {"bar": "missed, with an error in a change of 23%, against a bar of 9% and 39% for predicting no change", "least_change_taken_as_resolved": "26%"}, "mean bond length": {"bar": "missed, with an error in a change of 2.7% among films, against a bar of 2% and 22% for predicting no change", "least_change_taken_as_resolved": "4%"}, "mean coordination number": {"bar": "missed, with an error in a change of 13% (15% among films), against a bar of 10% and 69% for predicting no change", "least_change_taken_as_resolved": "17%"}}}, "atoms_in_the_cell": {"Al": 25, "B": 15, "O": 60}, "density_g_per_cm3": 2.644, "youngs_modulus_gpa": 101.162, "mean_coordination": 4.0, "mean_bond_length_angstrom": 1.686, "formation_energy_ev_per_atom": -2.935, "static_dielectric_constant": 6.413, "refractive_index": 1.592, "tauc_gap_ev": 6.112, "bulk_modulus_gpa": 70.537, "shear_modulus_gpa": 40.113, "electronic_dielectric_constant": 2.501, "hse06_gap_between_levels_at_gamma_ev": 5.549, "failures": [], "structure_from_the_learned_potential": {"cubic_cell_side_angstrom": 10.428, "positions_angstrom": {"Al": [[10.307, 4.846, 5.512], [5.353, 9.49, 1.158], [7.805, 1.074, 2.154], [9.511, 3.833, 2.556], [10.355, 10.012, 3.054], [9.188, 9.48, 0.294], [1.942, 8.286, 4.647], [7.971, 0.594, 7.389], [3.185, 4.41, 9.672], [3.714, 0.443, 3.697], [5.134, 5.83, 8.059], [10.391, 4.659, 8.75], [3.885, 1.483, 10.145], [2.412, 4.697, 6.8], [7.301, 3.606, 6.764], [3.356, 2.901, 2.415], [6.283, 7.089, 5.8], [5.799, 1.982, 4.385], [8.942, 1.945, 4.773], [9.039, 6.541, 10.271], [3.305, 9.78, 8.997], [6.586, 0.353, 9.615], [3.264, 7.579, 7.359], [5.224, 9.983, 6.497], [1.551, 1.131, 4.931]], "B": [[5.984, 5.282, 3.581], [3.138, 7.271, 10.37], [7.861, 9.038, 5.529], [5.292, 4.087, 5.657], [0.616, 4.428, 0.588], [7.403, 5.505, 1.763], [5.898, 3.269, 9.222], [2.955, 4.483, 4.456], [9.66, 7.644, 4.511], [8.394, 2.655, 8.944], [2.611, 2.045, 7.609], [6.294, 7.031, 0.114], [8.466, 6.023, 7.299], [3.379, 8.381, 2.311], [1.277, 0.014, 0.638]], "O": [[10.298, 0.868, 4.366], [3.292, 5.739, 7.956], [8.925, 10.118, 2.053], [3.86, 4.342, 5.583], [7.4, 6.097, 0.451], [5.61, 2.065, 9.723], [1.274, 10.222, 1.992], [7.652, 6.974, 6.913], [8.312, 2.111, 6.434], [8.609, 9.89, 6.25], [6.075, 7.938, 1.062], [4.211, 9.545, 2.564], [0.72, 3.957, 1.827], [4.92, 7.168, 6.86], [1.723, 4.62, 5.032], [2.546, 0.234, 0.071], [2.802, 3.354, 7.967], [3.349, 4.441, 3.201], [5.024, 4.291, 9.156], [9.578, 3.141, 8.808], [6.168, 5.183, 2.22], [7.444, 1.429, 3.924], [9.166, 6.072, 8.501], [5.975, 4.929, 6.651], [5.746, 6.856, 9.351], [9.639, 3.549, 4.376], [4.819, 10.171, 9.98], [3.409, 2.948, 0.602], [0.221, 8.525, 4.044], [8.667, 2.518, 1.838], [9.983, 6.416, 4.856], [8.123, 1.338, 9.041], [2.877, 8.009, 9.17], [7.203, 3.49, 8.646], [3.783, 9.365, 7.32], [8.388, 8.181, 4.593], [6.503, 0.426, 1.176], [5.995, 6.437, 4.233], [3.4, 8.171, 0.965], [4.877, 0.553, 5.067], [5.789, 2.762, 6.061], [8.549, 5.298, 2.397], [2.378, 10.011, 4.655], [9.759, 7.879, 0.501], [1.4, 4.267, 9.876], [3.27, 1.168, 8.443], [6.278, 0.277, 7.71], [0.674, 4.831, 7.161], [2.452, 1.834, 3.583], [9.903, 5.061, 0.13], [5.874, 4.086, 4.294], [6.468, 8.915, 5.644], [2.098, 7.419, 6.107], [0.204, 10.401, 10.264], [1.869, 1.724, 6.521], [8.617, 4.818, 6.557], [4.763, 1.859, 2.926], [3.236, 5.967, 0.113], [2.788, 7.688, 3.251], [7.778, 9.469, 9.694]]}}, "structure_relaxed_by_dft": {"cubic_cell_side_angstrom": 10.41, "positions_angstrom": {"Al": [[10.283, 4.828, 5.502], [5.338, 9.477, 1.165], [7.786, 1.087, 2.141], [9.478, 3.83, 2.556], [10.335, 9.992, 3.045], [9.175, 9.467, 0.287], [1.929, 8.27, 4.647], [7.984, 0.572, 7.4], [3.185, 4.4, 9.654], [3.718, 0.447, 3.695], [5.127, 5.823, 8.039], [10.38, 4.661, 8.745], [3.883, 1.478, 10.134], [2.407, 4.696, 6.79], [7.297, 3.592, 6.771], [3.359, 2.895, 2.407], [6.261, 7.087, 5.77], [5.798, 1.993, 4.373], [8.931, 1.923, 4.786], [9.028, 6.548, 10.24], [3.3, 9.766, 8.976], [6.576, 0.339, 9.599], [3.254, 7.569, 7.347], [5.221, 9.976, 6.486], [1.55, 1.131, 4.922]], "B": [[5.949, 5.258, 3.559], [3.122, 7.258, 10.356], [7.845, 9.02, 5.504], [5.286, 4.077, 5.66], [0.619, 4.427, 0.602], [7.385, 5.5, 1.754], [5.893, 3.263, 9.217], [2.947, 4.477, 4.445], [9.637, 7.616, 4.486], [8.393, 2.649, 8.955], [2.614, 2.047, 7.596], [6.279, 7.025, 0.105], [8.449, 6.019, 7.274], [3.365, 8.358, 2.32], [1.276, 0.015, 0.633]], "O": [[10.282, 0.858, 4.356], [3.289, 5.731, 7.946], [8.912, 10.119, 2.037], [3.853, 4.337, 5.581], [7.395, 6.1, 0.447], [5.602, 2.054, 9.714], [1.273, 10.198, 1.987], [7.637, 6.967, 6.872], [8.313, 2.097, 6.447], [8.6, 9.863, 6.237], [6.042, 7.918, 1.063], [4.2, 9.529, 2.566], [0.709, 3.947, 1.841], [4.904, 7.154, 6.832], [1.714, 4.603, 5.024], [2.547, 0.242, 0.073], [2.8, 3.358, 7.961], [3.352, 4.438, 3.191], [5.02, 4.29, 9.148], [9.573, 3.143, 8.803], [6.142, 5.163, 2.196], [7.442, 1.429, 3.916], [9.145, 6.072, 8.483], [5.975, 4.922, 6.649], [5.744, 6.848, 9.316], [9.616, 3.525, 4.371], [4.815, 10.14, 9.957], [3.409, 2.947, 0.6], [0.219, 8.504, 4.022], [8.61, 2.548, 1.8], [9.962, 6.39, 4.835], [8.117, 1.331, 9.05], [2.863, 7.997, 9.15], [7.199, 3.485, 8.648], [3.779, 9.351, 7.302], [8.363, 8.158, 4.565], [6.499, 0.416, 1.163], [5.952, 6.414, 4.216], [3.362, 8.161, 0.971], [4.873, 0.566, 5.062], [5.793, 2.752, 6.064], [8.519, 5.293, 2.412], [2.376, 9.993, 4.649], [9.751, 7.872, 0.524], [1.405, 4.259, 9.869], [3.273, 1.167, 8.426], [6.281, 0.276, 7.699], [0.672, 4.827, 7.151], [2.453, 1.839, 3.581], [9.899, 5.08, 0.135], [5.86, 4.057, 4.282], [6.447, 8.909, 5.618], [2.077, 7.403, 6.106], [0.202, 10.389, 10.233], [1.865, 1.736, 6.505], [8.606, 4.803, 6.541], [4.764, 1.854, 2.91], [3.237, 5.955, 0.114], [2.795, 7.659, 3.274], [7.775, 9.432, 9.655]]}}, "run_times": ["melt and quench on the learned potential PET-MAD-S 1.6 (with VASP's single points, to correct its pressure), 6 runs (100 atoms): 4,888 to 7,010 s each on 4 vCPUs (AMD EPYC, Intel Xeon).", "r²SCAN+rVV10 relaxation in VASP, 6 runs (100 atoms): 176 to 552 s each on 16 vCPUs (AMD EPYC, Intel Xeon).", "r²SCAN response to a field in VASP, 4 runs (100 atoms): 821 to 1,133 s each on 16 vCPUs (AMD EPYC).", "r²SCAN+rVV10 force constants in VASP, 4 runs (100 atoms): 474 to 586 s each on 16 vCPUs (AMD EPYC).", "r²SCAN+rVV10 elastic constants in VASP, 6 runs (100 atoms): 623 to 1,196 s each on 16 vCPUs (AMD EPYC, Intel Xeon).", "HSE06 levels in VASP, 4 runs (100 atoms): 113 to 219 s each on 16 vCPUs (AMD EPYC).", "r²SCAN optical spectrum in VASP, 4 runs (100 atoms): 287 to 473 s each on 16 vCPUs (AMD EPYC, Intel Xeon)."]}